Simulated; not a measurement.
{"material": "P6₃/mmc Mo₂GaC(10-10) on I4₁/amd Sn(100)", "family": "joints between two conductors", "design": {"substrate": "Sn", "film": "Mo2GaC", "fit": 1}, "method": "One abrupt interface between two stoichiometric slabs in vacuum, at 0 K, with the film strained to the substrate. Indices are on the axes of each space group's standard setting. Each crystal was relaxed beforehand in r²SCAN+rVV10 in VASP. The learned potential PET-MAD ranked its faces and endings, and with D3 chose the arrangement, and but for magnetic metals and some other magnets set the film's thinning and inner displacements and each slab's far face, which DFT holds as they are. r²SCAN+rVV10 in our DFT code (PAW, 480 eV, dipole correction) relaxed up to 6 Å on each side of the interface, and the same atoms of each slab alone, for up to three pairs of endings. The values are those of the pair with the highest work of separation less the cost of its two cuts, which is the potential's less what the bare slabs gain in DFT.", "check_against_measurements": {"summary": "The works were compared with published values for 30 pairs. The 6 pairs of solid elements, whose values rest on estimated surface energies, were 0.27 J/m² off (root mean square), but the 24 of a metal on a carbide, nitride or boride, mostly measured as liquid drops and then raised by 28% (the median by which the solid metals' calculated surface energies exceed their liquids' measured surface tensions), were 1.3 J/m² too high on average, and their differences hardly beat predicting none (1.15 against 1.26 J/m²). The work functions of 41 faces, nearly all of elements, were 0.31 eV off, and 0.11 eV too low on average. Works between other compounds, and the distance, are unchecked. About a fifth of the library was added after this comparison: most of its magnets, ordered alloys and semimetals, every crystal of over 24 atoms, and those with Pr, Nd or a noble gas.", "properties": {"work of separation": {"bar": "missed, with an error in a change of 1.18 J/m², against a bar of 0.45 and 1.44 for predicting no change", "least_change_taken_as_resolved": "1.45 J/m²"}, "contact potential": {"bar": "missed, with an error in a change of 0.41 eV, against a bar of 0.30 and 0.82 for predicting no change", "least_change_taken_as_resolved": "0.45 eV"}}}, "warnings": ["Nothing tests how far the two crystals would react in time, or whether this interface could be grown. Other faces, endings or oxygen contents can give very different values."], "caution": "Some of these results are doubtful; see the notes after them.", "substrate": {"formula": "Sn", "space_group": "I4_1/amd", "lattice_lengths_A": [5.836, 5.836, 3.185], "face": "(100)", "cells_in_the_ending": 1, "outer_planes_before_relaxing": "Sn₂, Sn₂ at 2.9 Å", "bare_work_function_eV": 4.07}, "film": {"formula": "Mo2GaC", "space_group": "P6_3/mmc", "lattice_lengths_A": [3.046, 3.046, 13.104], "face": "(10-10)", "cells_in_the_ending": 1, "outer_planes_before_relaxing": "Ga, Mo₂ at 0.9 Å, C₂ at 1.8 Å, Mo₂Ga at 2.6 Å", "on_the_relaxed_bare_face": "each element's outermost atom lies at a depth of 0.0 Å for Ga, 1.1 Å for Mo and 1.6 Å for C", "note": "The lattice lengths are the unstrained crystal's, and the bare levels the strained film's.", "bare_work_function_eV": 4.37}, "fit": "2 cells of Mo₂GaC(10-10) on 4 of Sn(100), with [1-210] along [010], in 74.4 Å² and 112 atoms; the film is strained by −2.8% and −4.2% in the plane and +3.6% along its normal", "values": {"work_of_separation_J_per_m2": 1.4, "shortest_distance_across_A": 2.46, "contact_potential_eV": 0.3}, "standard_errors": {}, "definitions": {"work_of_separation_J_per_m2": "The energy to part the interface into two relaxed slabs, with the film still strained.", "shortest_distance_across_A": "The shortest distance between an atom of the substrate and one of the film.", "contact_potential_eV": "The film's work function less the substrate's, on the bare faces that join."}, "search": ["the learned potential PET-MAD, with D3's dispersion, relaxed 32 placings, and has a work of separation of 1.64 J/m² for this one", "Sn ends, before relaxing and in one cell of its face, in Sn₂, Sn₂ at 2.9 Å", "Mo₂GaC ends, before relaxing and in one cell of its face, in Ga, Mo₂ at 0.9 Å, C₂ at 1.8 Å, Mo₂Ga at 2.6 Å"], "other_endings": [], "bonding": "shortest distance across 2.46 Å (C–Sn, the film's atom first); contacts within 1.17 times their covalent radii and 0.7 Å of both atoms' shortest: C–Sn 1.3 per nm² at 2.46 Å, Ga–Sn 5.4 per nm² at 2.69–2.87 Å, Mo–Sn 22.9 per nm² at 2.83–3.25 Å", "structure": {"cell_A": [[0.0, 5.836, 0.0], [-12.741, 0.0, 0.0], [0.0, 0.0, 38.4]], "symbols": "Sn Sn Sn Sn Sn Sn Sn Sn Sn Sn Sn Sn Sn Sn Sn Sn Sn Sn Sn Sn Sn Sn Sn Sn Sn Sn Sn Sn Sn Sn Sn Sn Ga Mo Mo C C Mo Mo Ga Mo Mo Ga C C Mo Mo Ga Mo Mo Ga C C Mo Mo Ga Mo Mo Ga C C Mo Mo Ga Mo Mo Ga C C Mo Mo Ga Ga Mo Mo C C Mo Mo Ga Mo Mo Ga C C Mo Mo Ga Mo Mo Ga C C Mo Mo Ga Mo Mo Ga C C Mo Mo Ga Mo Mo Ga C C Mo Mo Ga", "substrate_atoms": 32, "positions_from_the_learned_potential_A": [[-6.81, 2.92, 7.08], [-9.99, 0.0, 7.12], [-8.61, 5.84, 9.84], [-8.13, 2.92, 9.82], [-6.87, 2.93, 13.66], [-9.78, 5.82, 12.76], [-8.32, 2.93, 16.75], [-6.83, 0.08, 17.82], [-3.62, 2.92, 7.08], [-6.81, 0.0, 7.12], [-5.42, 5.84, 9.84], [-4.95, 2.92, 9.82], [-4.02, 2.92, 12.71], [-6.65, 0.01, 12.72], [-5.16, 3.62, 16.57], [-5.07, 0.8, 15.52], [-0.44, 2.92, 7.08], [-3.62, 0.0, 7.12], [-2.24, 5.84, 9.84], [-1.76, 2.92, 9.82], [-0.41, 2.91, 12.77], [-3.52, 0.0, 12.57], [-2.03, 5.81, 15.16], [-2.27, 2.91, 15.15], [-9.99, 2.92, 7.08], [-0.44, 0.0, 7.12], [-11.79, 5.84, 9.84], [-11.32, 2.92, 9.82], [-9.74, 2.9, 12.58], [-0.05, 5.83, 12.86], [-9.58, 0.01, 15.63], [-11.24, 2.9, 15.21], [-6.73, 5.81, 31.32], [-8.6, 4.35, 30.12], [-4.87, 4.35, 30.13], [-3.5, 5.81, 29.65], [-9.96, 5.81, 29.65], [-11.0, 4.35, 28.6], [-2.46, 4.35, 28.6], [-6.73, 4.35, 28.37], [-8.81, 2.89, 27.63], [-4.65, 2.89, 27.63], [-0.36, 2.9, 27.94], [-3.4, 4.35, 26.81], [-10.06, 4.35, 26.81], [-11.13, 5.81, 25.78], [-2.33, 5.81, 25.79], [-6.73, 5.81, 25.91], [-8.76, 4.36, 25.0], [-4.7, 4.35, 25.0], [-0.36, 4.36, 24.9], [-3.54, 5.81, 24.05], [-9.91, 5.81, 24.05], [-11.07, 4.35, 23.1], [-2.39, 4.36, 23.1], [-6.73, 4.35, 23.21], [-8.75, 2.89, 22.29], [-4.69, 2.89, 22.28], [-0.37, 2.9, 22.15], [-3.58, 4.34, 21.28], [-9.87, 4.35, 21.31], [-10.99, 5.82, 20.34], [-2.47, 5.8, 20.29], [-6.72, 5.82, 20.7], [-8.66, 4.37, 19.59], [-4.8, 4.36, 19.54], [-0.35, 4.38, 19.58], [-3.74, 2.88, 18.52], [-9.78, 2.9, 18.63], [-10.86, 4.36, 17.67], [-2.57, 4.34, 17.66], [-0.35, 2.89, 17.35], [-6.73, 2.89, 31.32], [-8.6, 1.43, 30.12], [-4.87, 1.43, 30.13], [-3.5, 2.89, 29.65], [-9.96, 2.89, 29.65], [-11.0, 1.43, 28.6], [-2.46, 1.43, 28.6], [-6.73, 1.43, 28.37], [-8.81, 5.81, 27.63], [-4.65, 5.81, 27.63], [-0.36, 5.82, 27.94], [-3.4, 1.44, 26.81], [-10.06, 1.44, 26.81], [-11.13, 2.89, 25.78], [-2.33, 2.89, 25.79], [-6.73, 2.89, 25.91], [-8.76, 1.44, 25.0], [-4.7, 1.43, 25.0], [-0.36, 1.44, 24.9], [-3.54, 2.89, 24.05], [-9.91, 2.89, 24.05], [-11.07, 1.43, 23.1], [-2.39, 1.44, 23.1], [-6.73, 1.44, 23.21], [-8.77, 5.81, 22.3], [-4.67, 5.81, 22.28], [-0.37, 5.82, 22.16], [-3.58, 1.44, 21.27], [-9.87, 1.44, 21.31], [-11.02, 2.9, 20.36], [-2.45, 2.9, 20.28], [-6.72, 2.9, 20.57], [-8.66, 1.44, 19.59], [-4.78, 1.42, 19.56], [-0.35, 1.4, 19.57], [-3.74, 5.81, 18.5], [-9.77, 5.82, 18.6], [-10.87, 1.45, 17.69], [-2.61, 1.42, 17.63], [-0.27, 5.82, 17.23]], "relaxed_positions_A": [[-6.81, 2.92, 7.08], [-9.99, 0.0, 7.12], [-8.61, 5.84, 9.84], [-8.13, 2.92, 9.82], [-6.85, 2.88, 13.58], [-9.84, 5.82, 12.84], [-8.18, 2.97, 16.91], [-6.81, 0.08, 17.88], [-3.62, 2.92, 7.08], [-6.81, 0.0, 7.12], [-5.42, 5.84, 9.84], [-4.95, 2.92, 9.82], [-4.02, 2.92, 12.67], [-6.7, -0.02, 12.73], [-4.96, 3.62, 16.7], [-5.06, 0.81, 15.61], [-0.44, 2.92, 7.08], [-3.62, 0.0, 7.12], [-2.24, 5.84, 9.84], [-1.76, 2.92, 9.82], [-0.34, 2.91, 12.76], [-3.64, 0.0, 12.53], [-2.1, 5.78, 15.06], [-2.29, 2.96, 15.05], [-9.99, 2.92, 7.08], [-0.44, 0.0, 7.12], [-11.79, 5.84, 9.84], [-11.32, 2.92, 9.82], [-9.77, 2.9, 12.58], [-0.04, 5.83, 12.88], [-9.41, -0.07, 15.77], [-11.05, 2.94, 15.27], [-6.67, 5.81, 31.4], [-8.53, 4.35, 30.2], [-4.8, 4.35, 30.21], [-3.44, 5.81, 29.73], [-9.89, 5.81, 29.73], [-10.94, 4.35, 28.68], [-2.4, 4.35, 28.68], [-6.66, 4.35, 28.45], [-8.75, 2.89, 27.71], [-4.59, 2.89, 27.71], [-0.3, 2.9, 28.02], [-3.34, 4.35, 26.89], [-10.0, 4.35, 26.89], [-11.07, 5.81, 25.87], [-2.26, 5.81, 25.87], [-6.67, 5.81, 25.99], [-8.7, 4.36, 25.08], [-4.64, 4.34, 25.08], [-0.3, 4.36, 24.98], [-3.48, 5.81, 24.13], [-9.85, 5.81, 24.13], [-11.01, 4.35, 23.18], [-2.33, 4.36, 23.18], [-6.67, 4.35, 23.29], [-8.68, 2.9, 22.34], [-4.65, 2.89, 22.35], [-0.3, 2.9, 22.27], [-3.5, 4.35, 21.4], [-9.85, 4.35, 21.4], [-11.04, 5.8, 20.48], [-2.3, 5.78, 20.46], [-6.64, 5.84, 20.66], [-8.67, 4.38, 19.68], [-4.64, 4.37, 19.64], [-0.3, 4.37, 19.46], [-3.51, 2.88, 18.67], [-9.8, 2.91, 18.76], [-10.96, 4.35, 17.83], [-2.37, 4.37, 17.84], [-0.34, 2.76, 17.14], [-6.67, 2.89, 31.4], [-8.53, 1.43, 30.2], [-4.8, 1.43, 30.21], [-3.44, 2.89, 29.73], [-9.89, 2.89, 29.73], [-10.94, 1.43, 28.68], [-2.4, 1.43, 28.68], [-6.66, 1.43, 28.45], [-8.75, 5.81, 27.71], [-4.59, 5.81, 27.71], [-0.3, 5.81, 28.02], [-3.34, 1.43, 26.89], [-10.0, 1.43, 26.89], [-11.07, 2.89, 25.87], [-2.26, 2.89, 25.87], [-6.67, 2.89, 25.99], [-8.7, 1.44, 25.08], [-4.64, 1.43, 25.08], [-0.3, 1.44, 24.98], [-3.48, 2.89, 24.13], [-9.85, 2.89, 24.13], [-11.01, 1.43, 23.18], [-2.33, 1.44, 23.18], [-6.67, 1.43, 23.29], [-8.69, 5.81, 22.34], [-4.63, 5.81, 22.35], [-0.31, 5.81, 22.28], [-3.48, 1.44, 21.36], [-9.87, 1.44, 21.41], [-11.04, 2.91, 20.49], [-2.28, 2.91, 20.45], [-6.65, 2.88, 20.47], [-8.7, 1.43, 19.7], [-4.58, 1.42, 19.64], [-0.3, 1.4, 19.44], [-3.51, 5.83, 18.63], [-9.84, 5.82, 18.74], [-10.84, 1.47, 17.72], [-2.66, 1.44, 17.42], [-0.18, 5.92, 16.93]], "largest_force_eV_per_A": 0.069}, "notes_on_the_results": {"warnings": ["The joined cell has rearranged, moving an atom of Sn in Sn by 3.8 Å, and another search could end elsewhere.", "In the joined cell, through much of the slab of Sn, some distances between neighbours have changed by about 0.4 Å beyond any strain, so it may no longer have the structure that is named."]}, "run_times": ["structure search with the learned potential PET-MAD and D3 (112 atoms): 282 s on 16 vCPUs (AMD EPYC).", "r²SCAN+rVV10 relaxation of a slab in our DFT code, 3 runs (32 to 112 atoms): 36 to 801 s each on 16 vCPUs (AMD EPYC).", "r²SCAN+rVV10 single point of a slab in our DFT code (112 atoms): 282 s on 60 vCPUs (Intel Xeon).", "r²SCAN+rVV10 single point of a slab in our DFT code, 2 runs (32 to 80 atoms): 31 to 151 s each on 16 vCPUs (AMD EPYC, Intel Xeon)."]}